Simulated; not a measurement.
{"formula": "Ag6Au3In2", "space_group": "C2/m", "property": "electric field gradients and quadrupole couplings", "method": {"name": "r²SCAN", "program": "dft", "known_error": "These runs use's own PAW data, which differ from the ground state's."}, "notes": ["The gradients are for atoms at rest. Vzz is the tensor's principal value of largest size. A coupling is the size of eQVzz/h, for the isotope's tabulated quadrupole moment Q (Stone, IAEA, INDC(NDS)-0833, 2021). A site's number counts its element's sites in the structure's order.", "Spin–orbit coupling is left out, which can move the gradients at and beside Au and In. In our tests it moved some heavy elements' by next to nothing, and Bi's in Bi₂Se₃ by over half."], "caution": "Some of these results are doubtful; see the notes after them.", "structure": {"cell": {"a": 9.21, "b": 4.206, "c": 10.661, "beta": 105.88}, "sites": [["Ag", "4i", 0.274, 0, 0.9116], ["Ag", "4i", 0.3658, 0, 0.5457], ["Ag", "4i", 0.4514, 0, 0.1774], ["Au", "2a", 0, 0, 0], ["Au", "4i", 0.0923, 0, 0.6383], ["In", "4i", 0.1807, 0, 0.2723]], "relaxed_in": "r²SCAN", "starting_structure": "a calculated one from the Alexandria database"}, "values": {"sites": {"Ag1": {"Vzz_1e21_V_per_m2": -2.04, "asymmetry": 0.32}, "Ag2": {"Vzz_1e21_V_per_m2": 2.16, "asymmetry": 0.44}, "Ag3": {"Vzz_1e21_V_per_m2": 3.5, "asymmetry": 0.35}, "Au1": {"Vzz_1e21_V_per_m2": 4.35, "asymmetry": 0.55, "Vzz_axis": "at 13° to its shortest bond (to In)", "isotope": "197Au", "quadrupole_coupling_size_MHz": 57.5, "highest_NQR_line_MHz": 30.1}, "Au2": {"Vzz_1e21_V_per_m2": -3.52, "asymmetry": 0.21, "Vzz_axis": "at 70° to its shortest bond (to In)", "isotope": "197Au", "quadrupole_coupling_size_MHz": 46.6, "highest_NQR_line_MHz": 23.5}, "In": {"Vzz_1e21_V_per_m2": 1.25, "asymmetry": 0.48, "isotope": "115In", "quadrupole_coupling_size_MHz": 23.4, "highest_NQR_line_MHz": 3.83}}}, "ground_state": {"method": "r²SCAN", "program": "dft", "energy_above_hull_meV_per_atom": 21, "magnetic_order": "none"}, "notes_on_the_results": {"notes": ["At Au2, a coarser mesh of k-points changes the gradient by 14%.", "By Löwdin's projections in the DFT code, Au1's d orbitals hold 9.76 electrons, and dxy + dx²−y² − (dxz + dyz)/2 − dz² is +0.05, with z along the axis of Vzz; Au2's d orbitals hold 9.74 electrons, and dxy + dx²−y² − (dxz + dyz)/2 − dz² is −0.03, with z along the axis of Vzz. These counts move charge from anions to cations, so they compare only between sites with like neighbours, and to about 0.03 electron. A positive imbalance makes Vzz more positive, but uneven p orbitals, which aren't counted, often outweigh it.", "The gradient at Au1 and Au2 is less sure than the known error says. Those of linear gold(I) were 11 to 38% too small, and those of square-planar gold(III) up to 1.9 mm/s off, most of all where the measured one is near zero.", "At Ag1, Ag2, Ag3 and In, a coarser mesh of k-points may change the gradient by up to a quarter, or by 0.04 × 10²¹ V/m² where it is small."]}, "run_times": {"this_property": ["r²SCAN single point with electric field gradients (11 atoms, 1,024 k-points): 39 s on 16 vCPUs (Intel Xeon).", "r²SCAN single point with electric field gradients on a coarser k-mesh as a check (11 atoms, 480 k-points): 56 s on 4 vCPUs (Intel Xeon).", "r²SCAN single point (11 atoms, 480 k-points): 61 s on 16 vCPUs (AMD EPYC).", "Together these used 30 vCPU-minutes."]}}